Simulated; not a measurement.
{"formula": "C28H16Br4N4", "space_group": "P-1", "property": "relaxed structure and formation energy", "method": {"name": "r²SCAN+rVV10", "program": "dft", "known_error": "On molecular and organic crystals with hydrogen in our tests, none with a Hubbard U, it put 14 formation energies 0.1 eV per atom below their measured enthalpies, and made volumes 5% too small, on average. Its competing phases and elements may have used any of our builds. Put on one zero, their energies agreed within 0.13 meV per atom in nine of ten, but about one magnetic run in fifty ended in another state."}, "notes": ["The hull is built from a list of measured and predicted phases of these elements, in the same method. Most of those were relaxed by a learned potential and then loosely by DFT, which in a few left the potential's cell as it was.", "The formation energy leaves out zero-point energy, which matters with so much hydrogen.", "The cohesive energy is relative to free atoms, and not to free molecules.", "An organic compound can lie far above the hull and still keep, since its bonds change only over high barriers.", "The groups are judged by their atoms' distances, and leave out bonds to metals.", "A label such as C1 counts that element's sites, in the structure's order.", "The formation energy is relative to graphite, H₂ molecules, N₂ molecules and solid Br₂.", "Our list of phases has no other structure of this formula, so none was compared.", "In a crystal of molecules, the gap in r²SCAN+rVV10 was typically 35 to 45% narrower than by G₀W₀ in our tests."], "structure": {"cell": {"a": 5.988, "b": 10.023, "c": 10.968, "alpha": 68.4, "beta": 85.05, "gamma": 79.41}, "sites": [["C", "2i", 0.0196, 0.3017, 0.0559], ["C", "2i", 0.0924, 0.8286, 0.6755], ["C", "2i", 0.108, 0.1133, 0.7914], ["C", "2i", 0.1234, 0.1241, 0.2761], ["C", "2i", 0.1629, 0.1763, 0.656], ["C", "2i", 0.1806, 0.1903, 0.139], ["C", "2i", 0.186, 0.6553, 0.8941], ["C", "2i", 0.2427, 0.7211, 0.7592], ["C", "2i", 0.2585, 0.0076, 0.8758], ["C", "2i", 0.3642, 0.5496, 0.3313], ["C", "2i", 0.3695, 0.1338, 0.607], ["C", "2i", 0.4557, 0.5165, 0.4452], ["C", "2i", 0.4689, 0.9761, 0.3088], ["C", "2i", 0.4738, 0.9585, 0.8286], ["H", "2i", 0.0569, 0.8493, 0.1728], ["H", "2i", 0.0638, 0.3502, 0.9529], ["H", "2i", 0.0384, 0.2588, 0.5914], ["H", "2i", 0.1343, 0.8821, 0.5725], ["H", "2i", 0.219, 0.9586, 0.9794], ["H", "2i", 0.3085, 0.5704, 0.9581], ["H", "2i", 0.409, 0.6863, 0.7231], ["H", "2i", 0.4144, 0.1796, 0.5038], ["N", "2i", 0.2686, 0.0183, 0.3585], ["N", "2i", 0.3811, 0.1477, 0.0891], ["Br", "2i", 0.1127, 0.4662, 0.317], ["Br", "2i", 0.4789, 0.6738, 0.1721]], "relaxed_in": "r²SCAN+rVV10", "before_relaxation": {"source": "a measured one from the Crystallography Open Database", "space_group": "P-1", "cell": {"a": 5.923, "b": 10.559, "c": 11.25, "alpha": 67.09, "beta": 85.57, "gamma": 79.76}, "sites": [["C", "2i", 0.0138, 0.3007, 0.0632], ["C", "2i", 0.0891, 0.8272, 0.6743], ["C", "2i", 0.1164, 0.1078, 0.7956], ["C", "2i", 0.1258, 0.1248, 0.2778], ["C", "2i", 0.1676, 0.1709, 0.6607], ["C", "2i", 0.177, 0.1919, 0.1417], ["C", "2i", 0.1852, 0.6581, 0.887], ["C", "2i", 0.2377, 0.7225, 0.7558], ["C", "2i", 0.2698, 0.0046, 0.8753], ["C", "2i", 0.3665, 0.5479, 0.334], ["C", "2i", 0.3698, 0.1286, 0.6125], ["C", "2i", 0.4574, 0.5149, 0.4454], ["C", "2i", 0.4672, 0.9802, 0.3064], ["C", "2i", 0.4805, 0.9554, 0.8288], ["H", "2i", 0.0225, 0.8621, 0.1716], ["H", "2i", 0.0444, 0.3445, 0.9756], ["H", "2i", 0.0612, 0.2412, 0.606], ["H", "2i", 0.1266, 0.8679, 0.5873], ["H", "2i", 0.2352, 0.9652, 0.9629], ["H", "2i", 0.2901, 0.5854, 0.9404], ["H", "2i", 0.3778, 0.6926, 0.724], ["H", "2i", 0.4025, 0.1714, 0.5251], ["N", "2i", 0.2714, 0.0215, 0.3567], ["N", "2i", 0.3737, 0.1497, 0.0917], ["Br", "2i", 0.1173, 0.466, 0.3185], ["Br", "2i", 0.479, 0.6687, 0.1785]]}}, "values": {"formation_energy_eV_per_atom": 0.121, "energy_above_hull_meV_per_atom": 398, "cohesive_energy_eV_per_atom": 5.23, "band_gap_eV": 2.0, "gap_is_direct": false, "least_direct_gap_eV": 2.09, "density_g_per_cm3": 2.01, "volume_Å3_per_atom": 11.57, "magnetic_order": "none", "covalent_groups_of_non_metals_per_formula_unit": {"C12H8N2": 2, "C4Br4": 1}, "dimensions_of_bonding": 0, "is_polar": false, "nearest_neighbours_Å": {"C–H": 1.08, "C–C": 1.26, "C–N": 1.34, "C–Br": 1.89}, "neighbours": {"C1, C2, C3, C5, C7, C8, C9 and C11": "1 H at 1.08 to 1.09 Å and 2 C at 1.36 to 1.42 Å (C–C–C 120 to 121°)", "C4, C6, C13 and C14": "1 N at 1.34 Å and 2 C at 1.42 to 1.44 Å", "C10": "1 C at 1.31 Å and 2 Br at 1.89 and 1.90 Å", "C12": "2 C at 1.26 and 1.31 Å (179° apart)", "H1, H2, H3, H4, H5, H6, H7 and H8": "1 C at 1.08 to 1.09 Å", "N1 and N2": "2 C at 1.34 Å (117° apart)", "Br1 and Br2": "1 C at 1.89 to 1.90 Å"}, "lowest_mixture_of_other_formulas": [{"formula": "C", "share_of_atoms": 0.538}, {"formula": "NH4Br", "space_group": "P-43m", "share_of_atoms": 0.462, "formation_energy_eV_per_atom": -0.6, "structure_is_from": "the Materials Project"}], "energy_above_that_mixture_meV_per_atom": 398}, "measured": ["Measured at an unlisted temperature: a = 5.923 Å, b = 10.559 Å, c = 11.250 Å, α = 67.09°, β = 85.57° and γ = 79.76° (Liu et al., Organic letters, 2004; COD 1507114). The relaxed volume is 5.7% smaller. In the measured cell, the relaxed fractional coordinates put every atom but H within 0.09 Å of its measured place, and every H within 0.27 Å. A measured place of H is often rough, above all where it was found with X-rays, which hardly see H and put it too near the atom that it is bonded to."], "notes_on_the_results": {"notes": ["DFT reaches this structure both by itself and after a learned potential has taken the relaxation's first steps. No distortion of lower symmetry was looked for, except any that an order of spins or orbitals brings, so the crystal may be unstable against one.", "Its volume ends 6% smaller than in the measured structure from which it began. The calculation leaves out thermal and zero-point expansion.", "The strongest bonds, judged by their lengths, form separate C₁₂H₈N₂ and C₄Br₄ groups, and the shortest contact between those is H–H at 2.23 Å. That joins two of one kind of part, and not parts of different kinds. Between atoms other than H it is N–Br at 2.91 Å.", "No moments survive from a start with parallel spins.", "The band gap is indirect, from the zone-boundary point k = (0, 0.5, 0) to the zone-boundary point k = (0.5, 0.5, 0). The least direct gap lies at the zone-boundary point k = (0.5, 0.5, 0). Here k is in the reciprocal axes of the conventional cell."]}, "run_times": {"relaxation_and_ground_state": ["The learned potential PET-MAD, first guess at the structure, which DFT may not use (52 atoms): 26 s on 4 vCPUs (Intel Xeon).", "r²SCAN+rVV10 single point, 2 runs (52 atoms, 16 k-points, spin-polarised): 27 s each on 16 vCPUs (Intel Xeon).", "r²SCAN+rVV10 relaxation, 5 runs (52 atoms): from 19 s (24 k-points, 2 steps) to 61 s (72 k-points, 2 steps) on 16 vCPUs (Intel Xeon), summing to 3.0 min.", "r²SCAN+rVV10 single point with band energies, 2 runs (52 atoms, 24 k-points): 34 s (bands at 45 k-points) and 44 s (bands at 81 k-points) on 16 vCPUs (Intel Xeon).", "Together these used 84 vCPU-minutes."]}}